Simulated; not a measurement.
{"formula": "LaPdCuAs2", "space_group": "I-4m2", "property": "Bader charges", "method": {"name": "r²SCAN, with Bader's analysis of the density", "program": "our DFT code", "known_error": "In our tests on over 100 crystals, our DFT code's and VASP's mean charges of an element differed by 0.01 e in the median, and by about 0.3 e at most, in perchlorates, where our DFT code's match a calculation with all the electrons."}, "notes": ["A Bader charge is not an oxidation state: in a salt it's usually smaller, and in an alloy it also counts how the atoms share the space.", "Our own script averages the atoms' charges, and gives any maximum of the density on a bond between two like atoms of a non-metal or metalloid to those atoms.", "Electrons between the atoms, as in an electride, count as an atom's unless the density has a maximum there."], "structure": {"cell": {"a": 4.165, "c": 11.073}, "sites": [["La", "2a", 0, 0, 0], ["Pd", "2c", 0, 0.5, 0.25], ["Cu", "2d", 0, 0.5, 0.75], ["As", "4e", 0, 0, 0.376]], "relaxed_in": "r²SCAN", "starting_structure": "a calculated one from the Alexandria database"}, "values": {"mean_charges_e": {"La": 1.59, "Pd": -0.39, "Cu": 0.18, "As": -0.69}, "mean_basin_volumes_Å3": {"La": 22.0, "Pd": 18.6, "Cu": 13.4, "As": 21.1}}, "ground_state": {"method": "r²SCAN", "program": "our DFT code", "energy_above_hull_meV_per_atom": 58, "magnetic_order": "none"}, "run_times": {"this_property": ["Our DFT code, r²SCAN single point with Bader charges (5 atoms, 864 k-points): 25 s on 4 vCPUs (AMD EPYC)."]}}